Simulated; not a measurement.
{"step": "H in the O vacancy → the vacancy + H on a nearby anion, in a cell of charge +1", "site": "a vacancy of O", "place": "6.1 Å into the β-Ga₂O₃ from interface 1, β-Ga₂O₃(-201) under amorphous SiO₂", "stack": "amorphous SiO₂ on β-Ga₂O₃(-201)", "series": ["the reactions of one O vacancy (at O66, a vacancy of O) in a stack of amorphous SiO₂ on β-Ga₂O₃(-201), by the reagent", "the step H in the O vacancy → the vacancy + H on a nearby anion, in a cell of charge +1, at the O vacancy of β-Ga₂O₃ in a stack of amorphous SiO₂ on β-Ga₂O₃(-201), by its depth at interface 1, β-Ga₂O₃(-201) under amorphous SiO₂"], "model": "The clean cell has 249 atoms and is 10.6 × 10.6 Å in the plane. It repeats 14 Å of β-Ga₂O₃ and 13 Å of amorphous SiO₂, with no vacuum. The periodic stack has 14 Å of β-Ga₂O₃(-201), at its own lattice, and 13 Å of amorphous SiO₂, with two abrupt interfaces and no hydrogen. The glass was melted and quenched between the crystal's faces, with springs to keep the crystal whole, on the learned potential NEP89, and then annealed on the learned potential PET-MAD, while a restraint kept the layers from polarising along the normal. This one was chosen from 8 that r²SCAN relaxed, by their energies, gaps, built-in fields and odd coordinations. r²SCAN aged it by keeping whichever of 210 local disturbances lowered it, and relaxed its atoms and its period. In r²SCAN its highest filled orbital is a tail state, mostly on one O atom. It is one model of many possible local structures. In HSE06 the clean stack has filled states on O up to 0.4 eV over the crystal's valence edge, which can take a hole from a defect.", "method": "Plane-wave PAW DFT in our DFT code, with waves that fade out about a cutoff of 510 eV and end at 561, the one k-point (¼, ¼, ¼) and 0.01 eV of Gaussian smearing. A model of springs sketched routes for this step, with its possible partners and the sides from which they meet. A learned potential followed those, and proposed 4 routes. The meta-GGA r²SCAN took a single point at each one's top, and relaxed the ends of the lowest 2, with all atoms free in a fixed lattice. It ran a climbing-image nudged elastic band of five inner images on 2 of them, and the one with about the lowest top is given, with a preference for the named bonds and for low ends. The screened hybrid HSE06 then relaxed that route's ends and band again. The values in the double range-separated hybrid HISS are single points on HSE06's structures. A charge's periodic images are removed by this study's own solution of Komsa and Pasquarello's model for layered dielectrics. A band edge is the bulk's in the same functional, lined up by the potential in its layer. Every functional's start, top and end were solved with a search for lower electronic states. This is one step at one site of one model, and another mechanism can be lower. The energies have no vibrations, tunnelling or temperature.", "known_errors": "Against 10 measured activation energies of H₂'s reaction with dangling bonds and of the H's loss, with zero-point terms, HSE06 was 0.35 eV off on average (16% of their size). That missed our marks, but beat predicting no change between like cases. The others' mean misses were: HISS 0.36 eV (17%), r²SCAN 0.39 eV (18%). At the Si and Ge of a channel, its barriers counted from H₂ in the gas were on average 0.33 eV too low (21%), and its energies to free an H atom 0.48 eV too high (18%). Some of the measured barriers count from H₂ dissolved in the oxide, which could move that first error by 0.1 eV (6%) either way. Those are all in Si, SiGe, SiC or SiO₂, and no other material's, passivant's or step's energy was checked. In 162 cases drawn at random, a wider search from another seed found a top over 0.1 eV lower in r²SCAN for 11, by up to 1.05 eV (65% of its barrier). In 124 cases, VASP's r²SCAN barrier on the same structures differed by 0.01 eV on average (0.9%).", "conventions": "The reaction energy is the end's less the start's. Each is this route's own local minimum, with the reactants or the products side by side, and their lowest form can lie well under it. Atoms keep their numbers in the clean stack, but for added ones and the site's own H, which follow those, and z runs across the layers. Each near atom is given in one periodic image, so a bond may cross the cell's edge. An IAO charge is an atom's charge in our DFT code's intrinsic atomic orbitals. This thin cell's gap is wider than the bulk's, so it can hold a carrier on atoms that it would leave in a thick layer.", "bonds_in_HSE06": {"broken": ["Ga33–O78", "Ga42–H250"], "formed": ["Ga33–Ga42", "O78–H250"]}, "barrier_eV": {"HSE06": 1.76, "HISS": 2.0, "r²SCAN": 1.72}, "reverse_barrier_eV": {"HSE06": 1.03, "HISS": 1.13, "r²SCAN": 0.92}, "reaction_energy_eV": {"HSE06": 0.73, "HISS": 0.87, "r²SCAN": 0.8}, "agreement_of_the_functionals": {"spread_of_the_barrier": "0.28 eV, or 16% of HSE06's barrier", "all_give_the_reaction_energy_one_sign": true}, "paths": {"HSE06": {"distance_along_it_angstrom": [0.0, 0.74, 1.64, 2.18, 2.69, 3.19, 3.68], "uncorrected_energy_eV": [0.0, 0.4, 1.77, 1.21, 0.91, 0.78, 0.74], "lengths_angstrom": {"Ga33–Ga42": [3.28, 3.31, 3.17, 3.06, 2.88, 2.74, 2.68], "Ga33–O78": [1.92, 1.93, 2.07, 2.17, 2.18, 2.24, 2.36], "Ga33–H250": [2.04, 1.91, 1.95, 2.19, 2.45, 2.75, 3.02], "Ga42–H250": [1.68, 1.61, 1.8, 2.12, 2.31, 2.57, 2.79], "O78–H250": [2.66, 2.19, 1.29, 0.98, 0.97, 0.98, 1.0]}}, "r²SCAN": {"distance_along_it_angstrom": [0.0, 0.57, 1.06, 1.68, 2.32, 3.06, 3.66], "uncorrected_energy_eV": [0.0, 0.22, 0.8, 1.73, 1.18, 0.87, 0.8], "lengths_angstrom": {"Ga33–Ga42": [3.25, 3.3, 3.26, 3.15, 3.0, 2.75, 2.66], "Ga33–O78": [1.93, 1.93, 1.97, 2.07, 2.17, 2.2, 2.32], "Ga33–H250": [2.03, 1.91, 1.88, 1.96, 2.24, 2.65, 2.98], "Ga42–H250": [1.67, 1.62, 1.59, 1.79, 2.15, 2.49, 2.77], "O78–H250": [2.65, 2.32, 1.95, 1.29, 0.98, 0.98, 1.01]}}}, "hydrogen's_vibrations_in_r²SCAN": {"moving_atoms_with_all_others_held": ["H250"], "harmonic_modes_per_cm": {"start": [795, 851, 1511], "top": ["1225i", 1048, 1313], "end": [874, 1303, 2773]}, "zero_point_energy_to_add_eV": {"barrier": {"H": -0.049, "D": -0.035}, "reverse_barrier": {"H": -0.161, "D": -0.114}, "reaction_energy": {"H": 0.111, "D": 0.079}}}, "rates": {"about": "Estimates as (kT/h) exp(−barrier/kT), with any zero-point term above, and with no entropy or tunnelling. They are for atoms that already lie as at that end, so the supply of a reactant isn't in them. A barrier under 0.15 eV has none, nor has a path with no top between its ends, or an end that is held or that lies over a dip. The isotope ratio is from the harmonic partition functions of the modes above. An error of 0.1 eV is a factor of 18 at 125 °C, and of 6 at 400 °C.", "forward at 125 °C": {"log10_per_second": {"HSE06": -8.7, "HISS": -11.8, "r²SCAN": -8.2}, "spread_in_decades": 3.6, "rate_over_that_with_D_for_every_moving_H": 1.7}, "forward at 400 °C": {"log10_per_second": {"HSE06": 0.3, "HISS": -1.5, "r²SCAN": 0.6}, "spread_in_decades": 2.1, "rate_over_that_with_D_for_every_moving_H": 1.5}, "reverse at 125 °C": {"log10_per_second": {"HSE06": 1.9, "HISS": 0.7, "r²SCAN": 3.3}, "spread_in_decades": 2.6, "rate_over_that_with_D_for_every_moving_H": 4.0}, "reverse at 400 °C": {"log10_per_second": {"HSE06": 6.6, "HISS": 5.9, "r²SCAN": 7.5}, "spread_in_decades": 1.6, "rate_over_that_with_D_for_every_moving_H": 2.3}}, "electrons_in_HSE06": {"gap of β-Ga₂O₃, eV": 4.19, "start": {"iao_charges": {"H250": -0.2, "Ga42": 1.02, "Ga33": 1.08, "Ga27": 1.11, "Ga26": 1.11, "O78": -0.76}}, "top": {"iao_charges": {"H250": 0.17, "Ga42": 0.73, "Ga33": 1.03, "Ga27": 1.09, "Ga26": 1.11, "O78": -0.71}, "localised orbitals over the valence edge of β-Ga₂O₃": [{"eV": 1.44, "spin": "both", "filling": 1.0, "largest_shares": {"H250": 0.21, "Ga42": 0.15, "O78": 0.15, "O103": 0.07}}, {"eV": 5.4, "spin": "both", "filling": 0.0, "largest_shares": {"Ga1": 0.07, "Ga26": 0.06, "Ga27": 0.06, "H250": 0.05}}]}, "end": {"iao_charges": {"H250": 0.37, "Ga42": 0.76, "Ga33": 0.83, "Ga27": 1.09, "Ga26": 1.1, "O78": -0.69}, "localised orbitals over the valence edge of β-Ga₂O₃": [{"eV": 1.3, "spin": "both", "filling": 1.0, "largest_shares": {"Ga42": 0.23, "Ga33": 0.18, "O79": 0.08, "O63": 0.05}}, {"eV": 5.55, "spin": "both", "filling": 0.0, "largest_shares": {"Ga33": 0.09, "Ga27": 0.07, "Ga26": 0.06, "O74": 0.04}}]}}, "ends_in_HSE06": {"start": [{"atom": "H250", "bonds_angstrom": {"Ga42": 1.681}}, {"atom": "Ga42", "bonds_angstrom": {"H250": 1.681, "O103": 1.8, "O97": 1.827, "O91": 1.833}, "bond_angles_degrees": [99.8, 100.7, 111.0, 111.1, 111.2, 122.0]}, {"atom": "Ga33", "bonds_angstrom": {"O81": 1.867, "O78": 1.923, "O79": 1.934, "O63": 2.068, "O68": 2.098}}, {"atom": "Ga27", "bonds_angstrom": {"O76": 1.871, "O84": 1.899, "O74": 1.952, "O63": 1.961, "O69": 2.028}}, {"atom": "Ga26", "bonds_angstrom": {"O80": 1.872, "O90": 1.895, "O74": 1.944, "O68": 1.951, "O70": 2.087}}, {"atom": "O78", "bonds_angstrom": {"Ga39": 1.87, "Ga33": 1.923, "Ga34": 1.948}, "bond_angles_degrees": [105.1, 121.9, 122.0]}], "end": [{"atom": "H250", "bonds_angstrom": {"O78": 1.004}}, {"atom": "Ga42", "bonds_angstrom": {"O103": 1.871, "O97": 1.877, "O91": 1.898, "Ga33": 2.681}, "bond_angles_degrees": [100.1, 101.6, 102.2, 103.3, 119.4, 126.6]}, {"atom": "Ga33", "bonds_angstrom": {"O81": 1.966, "O79": 1.972, "O68": 2.062, "O63": 2.142, "Ga42": 2.681}}, {"atom": "Ga27", "bonds_angstrom": {"O76": 1.882, "O84": 1.893, "O63": 1.958, "O74": 1.964, "O69": 2.037}}, {"atom": "Ga26", "bonds_angstrom": {"O80": 1.877, "O90": 1.885, "O68": 1.932, "O74": 1.958, "O70": 2.101}}, {"atom": "O78", "bonds_angstrom": {"H250": 1.004, "Ga39": 1.925, "Ga34": 2.057}, "bond_angles_degrees": [94.8, 98.9, 131.8]}]}, "near_atoms_in_HSE06_angstrom": {"start": {"H250": [1.46, -0.21, -0.29], "O78": [-1.13, 0.37, -0.49], "Ga42": [1.38, -0.14, 1.38], "Ga33": [0.37, 1.01, -1.52], "O103": [0.27, 0.99, 2.24], "O69": [-0.53, -2.44, -0.52], "O63": [0.13, -0.81, -2.46], "Ga34": [-1.77, -1.19, -1.46], "O79": [1.09, 2.45, -0.44], "O91": [0.99, -1.88, 1.78], "Ga43": [-0.74, -2.32, 1.36], "Ga39": [-2.29, 1.54, 0.39], "Ga27": [1.18, -2.22, -1.59], "O110": [-1.83, -1.07, 2.06], "O81": [-0.6, 2.02, -2.75], "O97": [3.12, 0.25, 1.76], "O68": [2.21, 1.22, -2.5], "O89": [-1.74, 3.2, -0.23], "Ga48": [-1.36, 0.48, 3.37], "O112": [-2.54, 1.74, 2.19], "O72": [-3.33, -1.78, -0.5], "O84": [2.22, -3.16, -0.31], "O88": [-2.74, -0.15, -2.75], "Ga26": [3.56, 0.07, -1.67], "O74": [2.74, -1.49, -2.5], "O87": [-3.96, 1.08, -0.29], "O90": [4.39, -1.0, -0.36]}, "top, those over 0.1 Å from the start": {"H250": [0.0, 0.0, 0.0], "Ga42": [1.31, -0.13, 1.24], "Ga33": [0.48, 1.03, -1.59]}, "end, those over 0.1 Å from the start": {"H250": [-1.4, -0.25, 0.63], "O78": [-1.39, 0.26, -0.23], "Ga42": [1.35, -0.1, 1.07], "Ga33": [0.61, 0.87, -1.32], "O63": [0.04, -0.87, -2.43], "Ga34": [-1.79, -1.3, -1.52], "O79": [1.15, 2.53, -0.39], "Ga43": [-0.66, -2.41, 1.4], "Ga39": [-2.48, 1.7, 0.41], "O81": [-0.54, 1.89, -2.55]}}, "other_routes_in_r²SCAN": ["Its top lies 0.11 eV over the given one's."], "run_times": ["r²SCAN relaxation in our DFT code (249 atoms): 51 s on 16 vCPUs (AMD EPYC).", "r²SCAN single point with a search for lower states in our DFT code, 4 runs (249 atoms): 101 to 295 s each on 16 vCPUs (AMD EPYC, Intel Xeon).", "sketches of the reaction's routes from a model of springs: 4 s on 2 vCPUs (AMD EPYC).", "searches for saddles and their ends with a learned potential, and not DFT (249 atoms): 46 s on one shared H100.", "r²SCAN single point in our DFT code, 4 runs (249 atoms): 50 to 75 s each on 16 vCPUs (AMD EPYC, Intel Xeon).", "r²SCAN relaxation of a reaction's end in our DFT code, 4 runs (249 atoms): 103 to 133 s each on 16 vCPUs (AMD EPYC 9R45, Intel Xeon).", "r²SCAN elastic band in our DFT code, 2 runs (249 atoms): 1,216 to 1,378 s each on 16 vCPUs (Intel Xeon, Intel Xeon Platinum 8488C).", "HSE06 relaxation in our DFT code (249 atoms): 293 s on 16 vCPUs (AMD EPYC).", "HSE06 single point with a search for lower states in our DFT code (249 atoms): 37 s on one H200.", "HSE06 relaxation of a reaction's end in our DFT code, 2 runs (249 atoms): 221 to 419 s each on 16 vCPUs (AMD EPYC).", "HSE06 elastic band in our DFT code (249 atoms): 87 s on one H100.", "HSE06 single point with a search for lower states in our DFT code, 3 runs (249 atoms): 998 to 1,125 s each on 32 vCPUs (AMD EPYC 9755).", "HISS single point with a search for lower states in our DFT code, 3 runs (249 atoms): 1,085 to 1,273 s each on 32 vCPUs (AMD EPYC 9755).", "HISS single point with a search for lower states in our DFT code (249 atoms): 61 s on one H100.", "r²SCAN displacements of hydrogen in our DFT code, 3 runs (249 atoms): 241 to 347 s each on 16 vCPUs (Intel Xeon)."]}